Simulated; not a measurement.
{"material": "amorphous Al₀.₈Y₀.₂O₁.₅ on GaSb", "family": "amorphous insulators on silicon, germanium and other cubic channels", "design": {"channel": "GaSb", "host": "Al", "guest": "Y", "share": 0.2, "nitrogen": 0}, "what": "one periodic stack of amorphous Al₀.₈Y₀.₂O₁.₅ and GaSb(001), with two interfaces", "formula": "Al56Ga48Y14O117Sb40", "method": "A stack is periodic, with two abrupt interfaces on GaSb(001), and has no native oxide, interlayer, hydrogen or fixed charge. Both of the channel's faces end in Ga. The insulator has just enough extra anions to take the electrons of the faces' cut bonds. The insulator was melted and quenched between the faces by the learned potential PET-MAD, with every mass set to 25 u, under restraints that keep the channel whole, its back bonds free of anions, the anions apart and the film unpolarised. Then r²SCAN relaxed it for up to about eight steps at one k-point, with the channel's inner planes held, and lined up the two sides by the potentials at their atoms. The insulator's edges are medians over 6 cells of the glass alone, which PET-MAD quenched and r²SCAN relaxed. They are from PBE0 with 1/ε∞ of exact exchange, in one snapshot of PET-MAD's zero-point and 300 K vibrations. The channel's edges are HSE06's at r²SCAN's lattice, with the valence edge raised as spin–orbit coupling raises r²SCAN's. The code is our DFT code, but for the channel's lattice and spin–orbit shift and the glass's ε∞, which are VASP's.", "check_against_measurements": {"summary": "This method failed its check, against internal photoemission from one group on 12 channels and photoemission from seven groups on silicon. Between channels, a change in the insulator's conduction edge over the channel's valence edge was 0.68 eV off (root mean square), where 0.5 was allowed and predicting no change gives 0.70. A change of insulator was 0.69 eV off for electrons, against 0.64, and 0.87 for holes, against 0.92. Without silica, both were about twice as far off as predicting no change. Against internal photoemission, the conduction edges of insulators other than silica lay 0.5 eV too low on silicon, on average, and 0.5 eV too high on germanium. Barriers for holes were 0.7 eV too high on average, and Al₂O₃'s and HfO₂'s on silicon 0.9 to 2.3 eV too high. Nine of the alloy channels weren't compared, SiGe among them. The channel's gap, which the barrier for electrons subtracts, is unchecked, as are the density, the permittivity and the bonds.", "properties": {}}, "caveats": ["The potential feels no long-range field, and it sets where the ions near the interface end up, and so the interface's dipole. Melting eight pairs again in r²SCAN moved their mean barriers by up to 0.7 eV, and the standard errors leave that out.", "A stack has a gap if r²SCAN gives it over 0.3 eV at its one k-point. The others are averaged in, and the mean is unsound if they are the majority.", "By our own rule, a cell is partly crystallised if its cations' strongest Bragg peak is over half a perfect crystal's. Glassy ones have 0.15 to 0.4 of it, and some lie between.", "The hybrid's gaps of these glasses can miss those of real films by about 2 eV either way. Silica's is 9.9 eV against a measured 8.9 (Afanas'ev and Stesmans, 2000)."], "against_photoemission": "This very pair wasn't compared. In the check's Al₂O₃ on GaSb, the insulator's conduction edge over the channel's valence edge is within 0.1 eV of one group's measured value, and the barrier for holes is 1.14 eV above what follows from that group's gap of the insulator. This design may miss by another amount.", "this_stack": {"electron_barrier_ev": 2.697, "hole_barrier_ev": 3.678, "r2scan_gap_at_one_k_point_ev": 1.063}, "mean_of_all_stacks": {"electron_barrier_ev": 2.418, "hole_barrier_ev": 3.958, "percent_with_a_gap": 100.0}, "partly_crystallised": false, "strongest_bragg_peak_of_the_cations": 0.132, "mean_atom_of_the_channel_faces": {"bonds_to_insulator_anions": 2.0, "bonds_to_insulator_cations": 0.312, "bonds_along_the_face": 0.0, "share_with_under_four_bonds": 0.0}, "largest_force_left_ev_angstrom": 0.109, "quench_ps": 14.1, "structure_from_learned_potential": {"lattice_angstrom": [[12.272, 0.0, 0.0], [0.0, 12.272, 0.0], [0.0, 0.0, 32.3]], "sites_fractional": [["Ga", 0.0306, 0.0561, 0.4854], ["Ga", 0.2515, 0.2268, 0.4799], ["Ga", 0.0144, 0.5154, 0.4623], ["Ga", 0.2165, 0.7287, 0.4678], ["Ga", 0.5441, 0.0217, 0.4786], ["Ga", 0.7314, 0.2364, 0.473], ["Ga", 0.5054, 0.5351, 0.4852], ["Ga", 0.7244, 0.7025, 0.4723], ["Sb", 0.1362, 0.3644, 0.4286], ["Sb", 0.3896, 0.1229, 0.4305], ["Sb", 0.1144, 0.8907, 0.4323], ["Sb", 0.376, 0.6273, 0.4269], ["Sb", 0.6098, 0.3805, 0.4334], ["Sb", 0.8823, 0.1311, 0.429], ["Sb", 0.6346, 0.8705, 0.4302], ["Sb", 0.8678, 0.6196, 0.4207], ["Ga", 0.0026, 0.2527, 0.3796], ["Ga", 0.2524, 0.0006, 0.3829], ["Ga", 0.001, 0.757, 0.3808], ["Ga", 0.2535, 0.4978, 0.3802], ["Ga", 0.5002, 0.2532, 0.3811], ["Ga", 0.7573, 0.9984, 0.3816], ["Ga", 0.5021, 0.7545, 0.3806], ["Ga", 0.7392, 0.4892, 0.3796], ["Sb", 0.125, 0.125, 0.3324], ["Sb", 0.375, 0.375, 0.3324], ["Sb", 0.125, 0.625, 0.3324], ["Sb", 0.375, 0.875, 0.3324], ["Sb", 0.625, 0.125, 0.3324], ["Sb", 0.875, 0.375, 0.3324], ["Sb", 0.625, 0.625, 0.3324], ["Sb", 0.875, 0.875, 0.3324], ["Ga", 0.0, 0.0, 0.285], ["Ga", 0.25, 0.25, 0.285], ["Ga", 0.0, 0.5, 0.285], ["Ga", 0.25, 0.75, 0.285], ["Ga", 0.5, 0.0, 0.285], ["Ga", 0.75, 0.25, 0.285], ["Ga", 0.5, 0.5, 0.285], ["Ga", 0.75, 0.75, 0.285], ["Sb", 0.125, 0.375, 0.2375], ["Sb", 0.375, 0.125, 0.2375], ["Sb", 0.125, 0.875, 0.2375], ["Sb", 0.375, 0.625, 0.2375], ["Sb", 0.625, 0.375, 0.2375], ["Sb", 0.875, 0.125, 0.2375], ["Sb", 0.625, 0.875, 0.2375], ["Sb", 0.875, 0.625, 0.2375], ["Ga", 0.0, 0.25, 0.19], ["Ga", 0.25, 0.0, 0.19], ["Ga", 0.0, 0.75, 0.19], ["Ga", 0.25, 0.5, 0.19], ["Ga", 0.5, 0.25, 0.19], ["Ga", 0.75, 0.0, 0.19], ["Ga", 0.5, 0.75, 0.19], ["Ga", 0.75, 0.5, 0.19], ["Sb", 0.125, 0.125, 0.1425], ["Sb", 0.375, 0.375, 0.1425], ["Sb", 0.125, 0.625, 0.1425], ["Sb", 0.375, 0.875, 0.1425], ["Sb", 0.625, 0.125, 0.1425], ["Sb", 0.875, 0.375, 0.1425], ["Sb", 0.625, 0.625, 0.1425], ["Sb", 0.875, 0.875, 0.1425], ["Ga", 0.0039, 0.9971, 0.0923], ["Ga", 0.2551, 0.2492, 0.0949], ["Ga", 0.9956, 0.5032, 0.0955], ["Ga", 0.2499, 0.7504, 0.0952], ["Ga", 0.5026, 0.008, 0.0937], ["Ga", 0.7577, 0.2447, 0.0918], ["Ga", 0.4998, 0.5009, 0.099], ["Ga", 0.747, 0.7551, 0.0951], ["Sb", 0.114, 0.3647, 0.0518], ["Sb", 0.393, 0.1443, 0.044], ["Sb", 0.1397, 0.8819, 0.043], ["Sb", 0.363, 0.6073, 0.0539], ["Sb", 0.637, 0.3952, 0.0526], ["Sb", 0.885, 0.1096, 0.0372], ["Sb", 0.6403, 0.8936, 0.0472], ["Sb", 0.8708, 0.6295, 0.0473], ["Ga", 0.0358, 0.2224, 0.9946], ["Ga", 0.2543, 0.0372, 0.9968], ["Ga", 0.0052, 0.7448, 0.003], ["Ga", 0.2438, 0.4618, 0.0007], ["Ga", 0.5185, 0.2922, 0.9995], ["Ga", 0.8119, 0.9388, 0.9864], ["Ga", 0.4952, 0.7518, 0.0241], ["Ga", 0.7004, 0.5588, 0.0003], ["O", 0.0114, 0.3426, 0.9586], ["Al", 0.6885, 0.4022, 0.7909], ["Al", 0.1732, 0.6326, 0.9353], ["O", 0.1493, 0.7095, 0.6299], ["O", 0.0563, 0.7015, 0.8049], ["O", 0.9245, 0.7234, 0.6563], ["O", 0.5505, 0.9777, 0.7635], ["Al", 0.6594, 0.3907, 0.5885], ["O", 0.7629, 0.9721, 0.7854], ["Al", 0.8603, 0.7531, 0.5669], ["Al", 0.2483, 0.6057, 0.6373], ["O", 0.5854, 0.657, 0.8541], ["O", 0.2622, 0.7249, 0.7638], ["O", 0.1567, 0.2551, 0.9014], ["O", 0.9209, 0.4667, 0.6952], ["Al", 0.2602, 0.24, 0.9398], ["Y", 0.7155, 0.8781, 0.6342], ["Al", 0.6461, 0.6215, 0.7494], ["O", 0.2989, 0.3064, 0.5251], ["O", 0.8576, 0.675, 0.9071], ["O", 0.3748, 0.0739, 0.8501], ["O", 0.4, 0.0257, 0.7028], ["O", 0.6372, 0.597, 0.5], ["O", 0.1797, 0.9275, 0.8588], ["O", 0.1323, 0.1094, 0.8361], ["O", 0.2492, 0.0171, 0.7728], ["O", 0.0474, 0.6336, 0.7262], ["O", 0.283, 0.7468, 0.5185], ["Al", 0.0151, 0.2581, 0.9148], ["O", 0.3069, 0.2442, 0.6787], ["O", 0.701, 0.3317, 0.7421], ["O", 0.3309, 0.4082, 0.7582], ["Al", 0.0156, 0.4967, 0.7384], ["Y", 0.3255, 0.1696, 0.7398], ["O", 0.9841, 0.5265, 0.622], ["Al", 0.6961, 0.1653, 0.6426], ["O", 0.3416, 0.3477, 0.6003], ["Al", 0.7045, 0.6006, 0.5543], ["Al", 0.022, 0.2238, 0.6129], ["O", 0.6595, 0.1133, 0.5008], ["O", 0.0948, 0.8648, 0.6915], ["O", 0.6785, 0.1331, 0.8214], ["O", 0.053, 0.742, 0.8854], ["O", 0.3781, 0.1859, 0.9166], ["Al", 0.6388, 0.4016, 0.9355], ["O", 0.445, 0.7925, 0.7166], ["O", 0.3989, 0.5686, 0.8176], ["Al", 0.956, 0.8257, 0.6935], ["O", 0.6939, 0.0438, 0.6113], ["Y", 0.7715, 0.6301, 0.8502], ["O", 0.1804, 0.1639, 0.9774], ["O", 0.9744, 0.1316, 0.9327], ["Al", 0.4322, 0.6556, 0.7021], ["O", 0.4248, 0.4325, 0.8831], ["Y", 0.8801, 0.2912, 0.7197], ["Al", 0.4093, 0.042, 0.9039], ["O", 0.018, 0.9374, 0.801], ["O", 0.611, 0.6783, 0.9983], ["Al", 0.1582, 0.8526, 0.6423], ["Al", 0.3962, 0.8359, 0.5375], ["Al", 0.334, 0.6976, 0.8109], ["Y", 0.2335, 0.0439, 0.5679], ["O", 0.5013, 0.1905, 0.7479], ["O", 0.4574, 0.9418, 0.5112], ["O", 0.6374, 0.2507, 0.9674], ["O", 0.9023, 0.8156, 0.7442], ["O", 0.7704, 0.6815, 0.5993], ["O", 0.5605, 0.0583, 0.914], ["Al", 0.3579, 0.8424, 0.939], ["O", 0.7915, 0.7062, 0.5235], ["O", 0.9167, 0.8329, 0.9679], ["Y", 0.4524, 0.2749, 0.8534], ["O", 0.5512, 0.347, 0.5571], ["O", 0.6547, 0.5519, 0.9436], ["O", 0.5915, 0.5649, 0.5839], ["O", 0.3556, 0.6248, 0.6032], ["O", 0.9826, 0.489, 0.5207], ["O", 0.9357, 0.4139, 0.7711], ["Y", 0.0603, 0.106, 0.7648], ["Al", 0.9378, 0.7943, 0.913], ["O", 0.2799, 0.5593, 0.9585], ["Y", 0.947, 0.5061, 0.9223], ["Al", 0.0167, 0.6637, 0.6222], ["O", 0.7842, 0.3669, 0.8299], ["Y", 0.7725, 0.1267, 0.5558], ["O", 0.9361, 0.3249, 0.8777], ["O", 0.6106, 0.7949, 0.9145], ["O", 0.551, 0.8096, 0.6185], ["O", 0.7074, 0.5483, 0.7889], ["O", 0.5429, 0.3946, 0.8026], ["Al", 0.5881, 0.5001, 0.6747], ["Al", 0.8734, 0.0604, 0.9038], ["O", 0.6027, 0.9461, 0.6879], ["Al", 0.5363, 0.0686, 0.7159], ["O", 0.43, 0.7951, 0.8202], ["O", 0.4028, 0.5044, 0.5271], ["O", 0.8954, 0.1754, 0.7727], ["O", 0.361, 0.103, 0.6082], ["O", 0.4279, 0.8881, 0.8946], ["Al", 0.6395, 0.9341, 0.9064], ["Al", 0.3048, 0.2237, 0.626], ["O", 0.3036, 0.3632, 0.9616], ["O", 0.9958, 0.315, 0.5709], ["O", 0.9452, 0.0978, 0.6148], ["O", 0.0145, 0.1066, 0.7028], ["O", 0.3324, 0.9049, 0.5779], ["Al", 0.5234, 0.8013, 0.8613], ["O", 0.507, 0.4, 0.6991], ["O", 0.9469, 0.5335, 0.8492], ["O", 0.5054, 0.4111, 0.9617], ["Y", 0.8157, 0.5568, 0.6521], ["O", 0.1929, 0.5602, 0.5532], ["O", 0.9951, 0.6987, 0.5678], ["O", 0.8208, 0.2782, 0.518], ["Al", 0.9719, 0.9773, 0.5844], ["O", 0.9977, 0.3023, 0.6555], ["O", 0.1204, 0.4268, 0.7098], ["Al", 0.9691, 0.8056, 0.7942], ["O", 0.6785, 0.4346, 0.641], ["O", 0.1741, 0.2447, 0.7588], ["Y", 0.1737, 0.3863, 0.5717], ["O", 0.1633, 0.1163, 0.5049], ["O", 0.692, 0.5779, 0.7014], ["Al", 0.5779, 0.2855, 0.7184], ["O", 0.5017, 0.5879, 0.7448], ["O", 0.9569, 0.0387, 0.5351], ["Al", 0.6401, 0.1791, 0.9208], ["Al", 0.8902, 0.3875, 0.5444], ["Al", 0.1415, 0.6476, 0.7651], ["O", 0.2899, 0.8708, 0.6592], ["O", 0.8363, 0.7701, 0.8158], ["O", 0.6153, 0.3033, 0.8909], ["Al", 0.6304, 0.0051, 0.808], ["Al", 0.7851, 0.3087, 0.8808], ["O", 0.2378, 0.7673, 0.9272], ["O", 0.1664, 0.2056, 0.6032], ["O", 0.3064, 0.6016, 0.6874], ["Al", 0.9109, 0.0688, 0.6706], ["O", 0.72, 0.2534, 0.5993], ["Al", 0.067, 0.6066, 0.5351], ["O", 0.448, 0.7751, 0.9704], ["O", 0.8705, 0.9314, 0.6715], ["O", 0.2899, 0.2949, 0.8261], ["Al", 0.4762, 0.5622, 0.8646], ["Al", 0.4149, 0.3709, 0.5528], ["O", 0.7654, 0.9736, 0.9309], ["Al", 0.1681, 0.2466, 0.8478], ["Al", 0.0798, 0.6144, 0.8502], ["Al", 0.0436, 0.437, 0.6618], ["O", 0.3251, 0.9822, 0.9498], ["O", 0.7734, 0.172, 0.9015], ["O", 0.1461, 0.5151, 0.7866], ["Y", 0.4327, 0.9464, 0.6354], ["O", 0.8596, 0.8878, 0.5833], ["O", 0.8061, 0.1643, 0.6771], ["Y", 0.2925, 0.4165, 0.6922], ["O", 0.9563, 0.9298, 0.8933], ["O", 0.1168, 0.5436, 0.8974], ["O", 0.1028, 0.9359, 0.6011], ["Al", 0.3344, 0.6259, 0.5485], ["O", 0.6181, 0.9146, 0.8507], ["O", 0.6625, 0.7705, 0.7513], ["Al", 0.4449, 0.4797, 0.7777], ["O", 0.0854, 0.3404, 0.8231], ["O", 0.094, 0.6405, 0.4829], ["O", 0.4555, 0.6091, 0.9166], ["O", 0.1824, 0.473, 0.6355], ["Al", 0.3919, 0.4745, 0.9354], ["O", 0.0561, 0.6387, 0.9672], ["O", 0.4621, 0.7142, 0.5499], ["Al", 0.2003, 0.3742, 0.7863], ["Al", 0.9474, 0.3954, 0.8257], ["Al", 0.1835, 0.7966, 0.8773], ["Al", 0.5619, 0.6807, 0.9446], ["Al", 0.2551, 0.023, 0.8283], ["Al", 0.8159, 0.1026, 0.8074], ["Al", 0.7798, 0.8367, 0.7721], ["Al", 0.5619, 0.8625, 0.7306], ["O", 0.7814, 0.4078, 0.921], ["Y", 0.2834, 0.8822, 0.7264], ["O", 0.5907, 0.1759, 0.6798], ["O", 0.5112, 0.615, 0.6591], ["O", 0.2288, 0.6859, 0.848], ["O", 0.9083, 0.0813, 0.8492], ["Al", 0.0339, 0.9931, 0.8515], ["O", 0.7754, 0.466, 0.5628], ["Al", 0.5044, 0.6704, 0.6037]]}, "structure_after_r2scan": {"lattice_angstrom": [[12.272, 0.0, 0.0], [0.0, 12.272, 0.0], [0.0, 0.0, 32.3]], "sites_fractional": [["Ga", 0.0249, 0.0508, 0.4835], ["Ga", 0.2465, 0.2186, 0.478], ["Ga", 0.0081, 0.5084, 0.4609], ["Ga", 0.2083, 0.7231, 0.4665], ["Ga", 0.5394, 0.0144, 0.478], ["Ga", 0.7251, 0.2315, 0.4726], ["Ga", 0.497, 0.5279, 0.4841], ["Ga", 0.7182, 0.6941, 0.4701], ["Sb", 0.1339, 0.3606, 0.4282], ["Sb", 0.3883, 0.1181, 0.4299], ["Sb", 0.1111, 0.8877, 0.4316], ["Sb", 0.3717, 0.6263, 0.4266], ["Sb", 0.6043, 0.3757, 0.4333], ["Sb", 0.8785, 0.1304, 0.4284], ["Sb", 0.6331, 0.8664, 0.43], ["Sb", 0.8639, 0.6145, 0.4192], ["Ga", 0.0001, 0.2509, 0.379], ["Ga", 0.251, 0.9982, 0.3825], ["Ga", 0.9986, 0.7547, 0.3804], ["Ga", 0.2517, 0.4958, 0.38], ["Ga", 0.4968, 0.2499, 0.3803], ["Ga", 0.7553, 0.996, 0.3815], ["Ga", 0.5, 0.7529, 0.3803], ["Ga", 0.7346, 0.4837, 0.3789], ["Sb", 0.125, 0.125, 0.3324], ["Sb", 0.375, 0.375, 0.3324], ["Sb", 0.125, 0.625, 0.3324], ["Sb", 0.375, 0.875, 0.3324], ["Sb", 0.625, 0.125, 0.3324], ["Sb", 0.875, 0.375, 0.3324], ["Sb", 0.625, 0.625, 0.3324], ["Sb", 0.875, 0.875, 0.3324], ["Ga", 0.0, 0.0, 0.285], ["Ga", 0.25, 0.25, 0.285], ["Ga", 0.0, 0.5, 0.285], ["Ga", 0.25, 0.75, 0.285], ["Ga", 0.5, 0.0, 0.285], ["Ga", 0.75, 0.25, 0.285], ["Ga", 0.5, 0.5, 0.285], ["Ga", 0.75, 0.75, 0.285], ["Sb", 0.125, 0.375, 0.2375], ["Sb", 0.375, 0.125, 0.2375], ["Sb", 0.125, 0.875, 0.2375], ["Sb", 0.375, 0.625, 0.2375], ["Sb", 0.625, 0.375, 0.2375], ["Sb", 0.875, 0.125, 0.2375], ["Sb", 0.625, 0.875, 0.2375], ["Sb", 0.875, 0.625, 0.2375], ["Ga", 0.0, 0.25, 0.19], ["Ga", 0.25, 0.0, 0.19], ["Ga", 0.0, 0.75, 0.19], ["Ga", 0.25, 0.5, 0.19], ["Ga", 0.5, 0.25, 0.19], ["Ga", 0.75, 0.0, 0.19], ["Ga", 0.5, 0.75, 0.19], ["Ga", 0.75, 0.5, 0.19], ["Sb", 0.125, 0.125, 0.1425], ["Sb", 0.375, 0.375, 0.1425], ["Sb", 0.125, 0.625, 0.1425], ["Sb", 0.375, 0.875, 0.1425], ["Sb", 0.625, 0.125, 0.1425], ["Sb", 0.875, 0.375, 0.1425], ["Sb", 0.625, 0.625, 0.1425], ["Sb", 0.875, 0.875, 0.1425], ["Ga", 0.0009, 0.9977, 0.091], ["Ga", 0.2541, 0.25, 0.0949], ["Ga", 0.9895, 0.5073, 0.0957], ["Ga", 0.2474, 0.7518, 0.0939], ["Ga", 0.4993, 0.0122, 0.0932], ["Ga", 0.7569, 0.2438, 0.0909], ["Ga", 0.4952, 0.5045, 0.0982], ["Ga", 0.744, 0.7574, 0.0952], ["Sb", 0.1134, 0.3717, 0.0529], ["Sb", 0.3839, 0.1431, 0.0423], ["Sb", 0.1311, 0.8784, 0.0406], ["Sb", 0.3568, 0.6064, 0.051], ["Sb", 0.6298, 0.3919, 0.0518], ["Sb", 0.8798, 0.1088, 0.0353], ["Sb", 0.6361, 0.8951, 0.0465], ["Sb", 0.8597, 0.6261, 0.0473], ["Ga", 0.0319, 0.2332, 0.9988], ["Ga", 0.2418, 0.0358, 0.9954], ["Ga", 0.9929, 0.7387, 0.0019], ["Ga", 0.2247, 0.4677, 0.9964], ["Ga", 0.5051, 0.2937, 0.9986], ["Ga", 0.7988, 0.9364, 0.9838], ["Ga", 0.4918, 0.7527, 0.0236], ["Ga", 0.6886, 0.5547, 0.0002], ["O", 0.9897, 0.3301, 0.9572], ["Al", 0.6682, 0.3939, 0.7883], ["Al", 0.1478, 0.6378, 0.9316], ["O", 0.1353, 0.6969, 0.6281], ["O", 0.0385, 0.6975, 0.8099], ["O", 0.9112, 0.7115, 0.655], ["O", 0.5303, 0.9688, 0.7609], ["Al", 0.6488, 0.3801, 0.5868], ["O", 0.7423, 0.9649, 0.7814], ["Al", 0.8507, 0.7497, 0.5637], ["Al", 0.2349, 0.5931, 0.6344], ["O", 0.5723, 0.6506, 0.852], ["O", 0.2415, 0.7182, 0.7642], ["O", 0.1349, 0.2476, 0.9002], ["O", 0.8954, 0.4608, 0.6901], ["Al", 0.2416, 0.2389, 0.9377], ["Y", 0.7007, 0.8701, 0.6311], ["Al", 0.631, 0.6131, 0.7462], ["O", 0.2919, 0.2957, 0.5237], ["O", 0.8469, 0.6659, 0.9038], ["O", 0.3515, 0.0663, 0.849], ["O", 0.3813, 0.0165, 0.7004], ["O", 0.6291, 0.5905, 0.4987], ["O", 0.1569, 0.9187, 0.8558], ["O", 0.1118, 0.102, 0.8336], ["O", 0.229, 0.0101, 0.7706], ["O", 0.0196, 0.631, 0.7327], ["O", 0.2736, 0.7389, 0.5175], ["Al", 0.9924, 0.2419, 0.9142], ["O", 0.2912, 0.2386, 0.6767], ["O", 0.6794, 0.3243, 0.7394], ["O", 0.3092, 0.413, 0.7586], ["Al", 0.9792, 0.4961, 0.7334], ["Y", 0.3063, 0.1576, 0.7367], ["O", 0.9678, 0.5177, 0.6189], ["Al", 0.682, 0.1552, 0.6406], ["O", 0.3314, 0.3402, 0.5982], ["Al", 0.6944, 0.5955, 0.5521], ["Al", 0.0127, 0.2156, 0.6121], ["O", 0.6541, 0.1075, 0.4998], ["O", 0.0797, 0.8512, 0.6888], ["O", 0.6584, 0.1277, 0.8164], ["O", 0.053, 0.7391, 0.9002], ["O", 0.3596, 0.1852, 0.9143], ["Al", 0.6225, 0.3976, 0.934], ["O", 0.4254, 0.7832, 0.7145], ["O", 0.385, 0.5674, 0.8167], ["Al", 0.94, 0.8169, 0.6911], ["O", 0.6812, 0.0354, 0.609], ["Y", 0.7579, 0.622, 0.8478], ["O", 0.1669, 0.1637, 0.9772], ["O", 0.9555, 0.1111, 0.9263], ["Al", 0.4152, 0.6463, 0.6996], ["O", 0.4067, 0.432, 0.8814], ["Y", 0.8543, 0.2867, 0.7166], ["Al", 0.3921, 0.0402, 0.9024], ["O", 0.9993, 0.9293, 0.7968], ["O", 0.6067, 0.679, 0.9975], ["Al", 0.1445, 0.8406, 0.6399], ["Al", 0.3885, 0.8272, 0.5357], ["Al", 0.3169, 0.6945, 0.811], ["Y", 0.224, 0.0351, 0.5659], ["O", 0.4807, 0.1819, 0.7448], ["O", 0.4524, 0.9331, 0.5103], ["O", 0.6228, 0.2538, 0.9649], ["O", 0.8841, 0.8083, 0.7414], ["O", 0.7579, 0.6822, 0.5965], ["O", 0.5426, 0.0572, 0.9131], ["Al", 0.3513, 0.8409, 0.9386], ["O", 0.7849, 0.6972, 0.5211], ["O", 0.9005, 0.8275, 0.967], ["Y", 0.4315, 0.2734, 0.8529], ["O", 0.5423, 0.3406, 0.5545], ["O", 0.641, 0.5458, 0.9443], ["O", 0.5849, 0.5594, 0.5835], ["O", 0.3434, 0.6159, 0.6013], ["O", 0.9739, 0.4815, 0.5193], ["O", 0.9147, 0.4078, 0.7679], ["Y", 0.0422, 0.1048, 0.7629], ["Al", 0.9225, 0.7869, 0.9127], ["O", 0.2602, 0.5613, 0.9543], ["Y", 0.9308, 0.4965, 0.9192], ["Al", 0.0018, 0.6541, 0.6199], ["O", 0.7661, 0.3551, 0.8263], ["Y", 0.7654, 0.1183, 0.5546], ["O", 0.9175, 0.3113, 0.8756], ["O", 0.6001, 0.7879, 0.9121], ["O", 0.5376, 0.8, 0.617], ["O", 0.6907, 0.539, 0.7859], ["O", 0.5234, 0.3885, 0.8004], ["Al", 0.57, 0.4897, 0.6725], ["Al", 0.8502, 0.0491, 0.8987], ["O", 0.5833, 0.938, 0.6854], ["Al", 0.5181, 0.06, 0.7133], ["O", 0.4136, 0.7907, 0.8206], ["O", 0.3926, 0.4957, 0.5253], ["O", 0.8747, 0.17, 0.7681], ["O", 0.3496, 0.0951, 0.6069], ["O", 0.4235, 0.8877, 0.8948], ["Al", 0.6175, 0.93, 0.9051], ["Al", 0.2945, 0.2169, 0.6241], ["O", 0.2825, 0.3638, 0.9589], ["O", 0.9862, 0.3077, 0.5704], ["O", 0.9354, 0.0898, 0.6133], ["O", 0.0056, 0.0877, 0.7005], ["O", 0.3233, 0.8967, 0.5757], ["Al", 0.5117, 0.7954, 0.86], ["O", 0.4859, 0.3917, 0.6967], ["O", 0.9307, 0.5187, 0.846], ["O", 0.4871, 0.4098, 0.9606], ["Y", 0.7929, 0.5493, 0.6454], ["O", 0.183, 0.551, 0.5518], ["O", 0.9837, 0.6914, 0.5659], ["O", 0.8112, 0.2736, 0.5182], ["Al", 0.9634, 0.971, 0.5821], ["O", 0.9864, 0.2928, 0.6551], ["O", 0.0951, 0.4357, 0.7088], ["Al", 0.9506, 0.7959, 0.7918], ["O", 0.6601, 0.4204, 0.6399], ["O", 0.1608, 0.2461, 0.7544], ["Y", 0.1641, 0.3755, 0.5689], ["O", 0.1591, 0.1083, 0.503], ["O", 0.6762, 0.5688, 0.6981], ["Al", 0.5565, 0.2772, 0.7155], ["O", 0.4864, 0.58, 0.7423], ["O", 0.9528, 0.0349, 0.5335], ["Al", 0.622, 0.1768, 0.9192], ["Al", 0.882, 0.3819, 0.544], ["Al", 0.1214, 0.6407, 0.7687], ["O", 0.2749, 0.8605, 0.6571], ["O", 0.8164, 0.7611, 0.8121], ["O", 0.5956, 0.2993, 0.8887], ["Al", 0.6108, 0.9982, 0.8051], ["Al", 0.7665, 0.3007, 0.8777], ["O", 0.2363, 0.7656, 0.9261], ["O", 0.1561, 0.1977, 0.6016], ["O", 0.2896, 0.5912, 0.6852], ["Al", 0.8988, 0.0581, 0.6687], ["O", 0.7088, 0.2442, 0.598], ["Al", 0.0579, 0.5996, 0.5336], ["O", 0.4427, 0.7748, 0.9702], ["O", 0.8552, 0.9217, 0.6685], ["O", 0.2673, 0.2912, 0.8261], ["Al", 0.4607, 0.561, 0.8638], ["Al", 0.4054, 0.362, 0.5509], ["O", 0.7454, 0.9683, 0.9294], ["Al", 0.1457, 0.2384, 0.8468], ["Al", 0.0756, 0.5814, 0.8442], ["Al", 0.0256, 0.4298, 0.6588], ["O", 0.3137, 0.9814, 0.9485], ["O", 0.753, 0.1648, 0.8984], ["O", 0.1374, 0.5153, 0.7968], ["Y", 0.4183, 0.9368, 0.634], ["O", 0.8493, 0.8843, 0.5799], ["O", 0.7933, 0.1533, 0.6748], ["Y", 0.2675, 0.4075, 0.6933], ["O", 0.9288, 0.9143, 0.8866], ["O", 0.0983, 0.5343, 0.8955], ["O", 0.092, 0.9255, 0.599], ["Al", 0.3241, 0.6175, 0.5465], ["O", 0.6031, 0.9112, 0.8488], ["O", 0.645, 0.7621, 0.7477], ["Al", 0.4273, 0.4781, 0.7769], ["O", 0.0626, 0.3276, 0.8193], ["O", 0.086, 0.6344, 0.4816], ["O", 0.4451, 0.6062, 0.9161], ["O", 0.167, 0.4608, 0.6336], ["Al", 0.3741, 0.4749, 0.9337], ["O", 0.0433, 0.624, 0.97], ["O", 0.4526, 0.7044, 0.5481], ["Al", 0.1833, 0.3696, 0.7869], ["Al", 0.9251, 0.3826, 0.8227], ["Al", 0.1705, 0.7921, 0.878], ["Al", 0.5519, 0.6774, 0.9441], ["Al", 0.2336, 0.0148, 0.8263], ["Al", 0.795, 0.0958, 0.8027], ["Al", 0.7616, 0.8296, 0.7687], ["Al", 0.5425, 0.8538, 0.7279], ["O", 0.7627, 0.4051, 0.9156], ["Y", 0.2621, 0.8728, 0.7241], ["O", 0.5761, 0.1672, 0.6778], ["O", 0.4953, 0.6061, 0.6571], ["O", 0.2143, 0.6801, 0.8489], ["O", 0.886, 0.0718, 0.8442], ["Al", 0.0112, 0.9831, 0.8477], ["O", 0.767, 0.4604, 0.5639], ["Al", 0.4925, 0.6617, 0.6021]]}, "definitions": "The barrier for holes is the channel's valence edge less the insulator's, and that for electrons is the insulator's conduction edge less the channel's. By our own rule, the glass's valence edge passes over one filled level for every 20 anions, which in oxides usually puts it 0.2 to 0.7 eV under the highest, and with nitrogen can put it further. Its conduction edge passes over up to as many empty levels that are spread over fewer than ten atoms.", "run_times": ["r²SCAN and HSE06 on the channel's crystal in our DFT code (8 atoms): 64 s on 16 vCPUs (AMD EPYC).", "melt, quench and vibrations of the glass with PET-MAD, 6 runs (115 atoms): 1,023 to 2,769 s each on 4 vCPUs (AMD EPYC, Intel Xeon).", "r²SCAN relaxation of the glass in our DFT code, 6 runs (115 atoms): 111 to 410 s each on 16 vCPUs (AMD EPYC, Intel Xeon).", "levels of the glass in our DFT code, once with HSE06 and twice with dielectric-dependent PBE0, 6 runs (115 atoms): 162 to 197 s each on 16 vCPUs (AMD EPYC).", "melt and quench of the insulator on the channel with PET-MAD, 10 runs (275 atoms): 1,035 to 1,740 s each on 16 vCPUs (AMD EPYC, Intel Xeon).", "r²SCAN relaxation of the stack in our DFT code, 10 runs (275 atoms): 276 to 1,028 s each on 16 vCPUs (AMD EPYC, Intel Xeon)."]}